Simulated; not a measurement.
{"formula": "Ra4LaIr3O12", "space_group": "C2/m", "property": "electric field gradients and quadrupole couplings", "method": {"name": "r²SCAN", "program": "dft", "known_error": "These runs use the DFT code's usual PAW data, as the ground state did."}, "notes": ["The gradients are for atoms at rest. Vzz is the tensor's principal value of largest size. A coupling is the size of eQVzz/h, for the isotope's tabulated quadrupole moment Q (Stone, IAEA, INDC(NDS)-0833, 2021). A site's number counts its element's sites in the structure's order.", "Spin–orbit coupling is left out, which can move the gradients at and beside Ir. In our tests it moved some heavy elements' by next to nothing, and Bi's in Bi₂Se₃ by over half.", "We haven't compared a gradient at Ra1 and Ra2 with measurement, so the known error doesn't cover it.", "The gradients are those of the magnetic state, whose order, uneven filling of the orbitals or slight distortion can give a site a gradient or an asymmetry that the structure's symmetry forbids. Where it makes a site's atoms differ, the largest is given. An NQR line leaves out the hyperfine field of that order, which would split it.", "The gradient at Ir depends on how its open d shell is filled, which spin–orbit coupling, left out here, can change. In our tests on four salts of Fe with nearly degenerate d orbitals, the splittings were mostly 1.6 to 3 times too large.", "The remaining notes are on the crystal's structure and ground state.", "Nearly all the compounds of Ra from which the hull is built are copies of like elements' compounds, so a missing competing phase is likelier than usual.", "The magnetic orders were compared without spin–orbit coupling, which is strong on Ir, and can change which is lowest.", "r²SCAN can choose the wrong magnetic order, or give one to a crystal that really has none."], "caution": "Some of these results are doubtful; see the notes after them.", "structure": {"cell": {"a": 10.399, "b": 6.089, "c": 10.602, "beta": 109.31}, "sites": [["Ra", "4i", 0.1295, 0, 0.3904], ["Ra", "4i", 0.2843, 0, 0.8516], ["La", "2a", 0, 0, 0], ["Ir", "2d", 0, 0.5, 0.5], ["Ir", "4i", 0.4173, 0, 0.2475], ["O", "4i", 0.2286, 0, 0.1378], ["O", "4i", 0.3881, 0, 0.6243], ["O", "8j", 0.044, 0.2693, 0.863], ["O", "8j", 0.1133, 0.2648, 0.6243]], "relaxed_in": "r²SCAN", "starting_structure": "a guess, made by putting other elements into another crystal's structure, with its cell estimated from like compounds, by learned potentials and a fit to DFT's volumes"}, "values": {"sites": {"Ra1": {"Vzz_1e21_V_per_m2": 10.9, "asymmetry": 1.0}, "Ra2": {"Vzz_1e21_V_per_m2": -9.41, "asymmetry": 0.84}, "La": {"Vzz_1e21_V_per_m2": -2.14, "asymmetry": 0.87, "isotope": "139La", "quadrupole_coupling_size_MHz": 10.6, "highest_NQR_line_MHz": 2.1}, "Ir1": {"Vzz_1e21_V_per_m2": 29.0, "asymmetry": 0.22, "Vzz_axis": "at 50° to its shortest bond (to O)", "isotope": "191Ir", "quadrupole_coupling_size_MHz": 573, "highest_NQR_line_MHz": 289}, "Ir2": {"Vzz_1e21_V_per_m2": -22.4, "asymmetry": 0.45, "Vzz_axis": "at 62° to its shortest bond (to O)", "isotope": "191Ir", "quadrupole_coupling_size_MHz": 442, "highest_NQR_line_MHz": 228}, "O1": {"Vzz_1e21_V_per_m2": 6.92, "asymmetry": 0.48, "isotope": "17O", "quadrupole_coupling_size_MHz": 4.28, "highest_NQR_line_MHz": 1.23}, "O2": {"Vzz_1e21_V_per_m2": -7.33, "asymmetry": 0.24, "isotope": "17O", "quadrupole_coupling_size_MHz": 4.53, "highest_NQR_line_MHz": 1.35}, "O3": {"Vzz_1e21_V_per_m2": 8.25, "asymmetry": 0.29, "isotope": "17O", "quadrupole_coupling_size_MHz": 5.1, "highest_NQR_line_MHz": 1.51}, "O4": {"Vzz_1e21_V_per_m2": -10.1, "asymmetry": 0.16, "isotope": "17O", "quadrupole_coupling_size_MHz": 6.28, "highest_NQR_line_MHz": 1.87}}}, "ground_state": {"method": "r²SCAN", "program": "dft", "energy_above_hull_meV_per_atom": 0, "magnetic_order": "antiferromagnetic"}, "notes_on_the_results": {"notes": ["By Löwdin's projections in the DFT code, Ir1's d orbitals hold 7.10 electrons, and dxy + dx²−y² − (dxz + dyz)/2 − dz² is +0.46, with z along the axis of Vzz; Ir2's d orbitals hold 6.93 electrons, and dxy + dx²−y² − (dxz + dyz)/2 − dz² is −0.31, with z along the axis of Vzz. These counts move charge from anions to cations, so they compare only between sites with like neighbours, and to about 0.03 electron. A positive imbalance makes Vzz more positive, but uneven p orbitals, which aren't counted, often outweigh it.", "The gradient at Ir1 and Ir2 is less sure than the known error says.", "Where the asymmetry is near 1, Vzz's sign and axis say little.", "The remaining notes are on the crystal's structure and ground state.", "Against the structure on which the magnetic orders were first compared, the lowest one's relaxation strains the crystal by up to 1.0% and shifts atoms by up to 0.08 Å.", "Without a U, the gap in r²SCAN of a compound with moments on an open d shell can be several times too narrow.", "We don't give the band gap with spin–orbit coupling, which is in doubt."]}, "run_times": {"this_property": ["r²SCAN single point with electric field gradients (20 atoms, 256 k-points, spin-polarised): 3.1 min on 16 vCPUs (Intel Xeon).", "r²SCAN single point (20 atoms, 256 k-points, spin-polarised): 3.1 min on 16 vCPUs (Intel Xeon).", "Together these used 99 vCPU-minutes."]}}